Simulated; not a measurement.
{"material": "amorphous SiO₂/largely crystalline HfO₂ with an oxide layer of 75% Ga and 25% Sc", "family": "dipole layers between amorphous silica and largely crystalline hafnia", "design": {"dopant": "Sc", "codopant": "Ga", "share": 75}, "added_cations_1e14_per_cm2": {"Ga": 5.44, "Sc": 1.81}, "method": "Learned potentials made this structure. NEP89 quenched the two films, and PET-MAD relaxed them, and then, with every mass set to 25 u, melted the middle of the stack at 5000 K, held it at 3200 K for 4.5 ps, cooled it to 1400 K in 9 ps and then to 100 K, and relaxed it. r²SCAN at 500 eV (PAW, Γ point, dipole correction) then relaxed it for up to 12 steps, towards 0.12 eV/Å. Atoms tagged 0 stayed where the potentials put them, and those tagged 2 moved as one body. The undoped stacks' and crystalline oxides' values were calculated beforehand in the DFT code, with the same PAW files. A threshold shift is the vacuum step of a blank, which is the same stack with a layer of HfO₂, less this stack's.", "check_against_measurements": "This method missed its check: for six elements, differences between mean shifts were 0.32 V off, where 0.25 was allowed and predicting no change gives 0.44. That supports a large change's direction, and not its size. The other quantities are unchecked. No measured shift was compared for Ga. Measured with Sc alone, in other stacks: −0.05 V for a whole film of its oxide, with fixed charge taken out (Adachi et al., ECS Transactions 11(4), 157, 2007).", "limits": "There is no silicon channel, gate metal or fixed charge, and the layer was put at the interface by hand. The potentials have no explicit long-range electrostatics. PET-MAD's energies favour large dipoles more than r²SCAN's do, so it probably exaggerates differences between layers. The slab's free faces can set its gap. The melt's height is fixed by an assumed volume for each oxide, which the added thickness mostly repeats.", "note": "This is one small glass. Its step scatters from glass to glass by 0.6 to 1.2 V, depending on the layer, so only the mean of many is a prediction. A state's shares are as the DFT code divides it among the atoms, and another division would give other shares.", "zero_of_the_shifts": "The blank only adds HfO₂ to HfO₂, which should shift nothing, yet its vacuum step lies 0.26 ± 0.05 V from that of the stack with no layer, for an unknown cause. So the zero of these shifts is unsure by about that much, and those from the blank were mostly more negative than the measured ones.", "threshold_shift_of_all_cells_V": {"mean": 0.043, "standard_error": 0.068, "cells": 127, "mean_from_the_stack_with_no_layer": 0.308}, "r2SCAN": {"vacuum_step_hafnia_less_silica_eV": -2.008, "slab_gap_eV": 4.411, "highest_filled_state_shares": {"O": 0.94, "Si": 0.0, "Hf": 0.05, "Ga": 0.01, "Sc": 0.0}, "lowest_empty_state_shares": {"O": 0.5, "Si": 0.02, "Hf": 0.23, "Ga": 0.14, "Sc": 0.11}, "threshold_shift_V": 0.586, "largest_force_left_eV_per_angstrom": 0.367, "dopants": {"Ga": {"effective_coordination_number": 4.28, "oxygen_bond_angstrom": 1.893, "share_of_its_oxygens_on_Si": 0.22, "share_of_its_oxygens_on_Hf": 0.74}, "Sc": {"effective_coordination_number": 4.62, "oxygen_bond_angstrom": 2.084, "share_of_its_oxygens_on_Si": 0.22, "share_of_its_oxygens_on_Hf": 0.67}}, "Si_O_Si_bridges": 45, "oxygens_on_one_Si": 7, "O_O_bonds": 0}, "structure_from_the_learned_potentials": {"cell_angstrom": [10.5, 10.5, 29.0], "elements": "O O Si O O O O O O Si Si O Si Si Si O O O Si O O O Si O O O Si Si O O Si O O O Si O Si O O Si O O O O O Si O Si O Si Si O O Si Si Si O O O O O Si O O O O Si Si O O O O Hf Hf O Hf O O Hf O Hf O O Hf Hf O Hf O Hf O O O O O O Hf O O O O O Hf O Hf O O Hf Hf O O Hf O O O O O O O O O Hf O O O O Hf O O Hf Hf Hf O O Hf O Hf Hf O O O O O Hf O Ga O Ga O O Ga O Sc Ga Ga O O O O Ga O O O O Sc", "tags": "10000100011111010100010000011110100100011101110110011100100100010010101011121212111122212122221111112211112121212221212212112212111122222222112211111111111111111111", "positions_angstrom": [[5.09, 4.228, 10.373], [2.27, 1.735, 8.622], [4.449, 5.534, 6.424], [8.019, 7.15, 5.432], [8.524, 3.012, 6.656], [9.978, 5.385, 10.672], [5.318, 6.712, 5.683], [0.569, 9.319, 8.872], [6.514, 10.289, 7.922], [2.807, 0.776, 9.81], [2.366, 7.824, 12.106], [5.917, 8.788, 10.093], [9.391, 1.837, 12.593], [1.459, 0.171, 12.316], [6.81, 8.898, 8.739], [4.735, 2.354, 13.248], [5.598, 1.404, 6.059], [8.34, 9.031, 9.347], [6.651, 0.181, 6.324], [6.735, 7.722, 7.629], [9.37, 0.597, 8.075], [8.507, 8.99, 14.047], [8.494, 4.187, 7.769], [1.124, 5.967, 8.547], [9.398, 8.479, 7.122], [2.342, 7.92, 7.4], [1.857, 1.486, 7.034], [10.214, 3.769, 10.267], [3.997, 1.295, 10.777], [2.346, 7.1, 13.604], [5.328, 3.624, 14.077], [7.057, 4.287, 8.469], [3.514, 5.309, 12.354], [2.818, 5.676, 6.33], [5.484, 4.293, 8.814], [0.203, 0.936, 12.992], [4.62, 2.615, 6.557], [8.17, 0.663, 5.887], [8.886, 5.684, 7.352], [5.454, 8.12, 11.513], [1.338, 9.051, 12.309], [3.85, 8.343, 11.761], [1.88, 10.378, 6.802], [2.851, 0.582, 13.04], [9.669, 2.585, 11.178], [1.043, 5.676, 10.136], [4.791, 5.529, 8.019], [2.799, 5.417, 13.898], [5.424, 10.444, 12.494], [1.972, 9.331, 8.035], [1.638, 6.504, 7.081], [5.967, 4.584, 12.905], [1.136, 5.087, 17.887], [5.013, 5.144, 11.713], [9.27, 1.555, 6.752], [6.573, 7.714, 6.01], [1.764, 6.842, 10.962], [0.367, 1.914, 6.475], [4.869, 4.063, 5.824], [4.02, 4.49, 14.645], [4.868, 2.918, 8.158], [9.285, 6.987, 6.47], [3.149, 9.836, 9.027], [5.592, 6.54, 11.185], [9.59, 3.572, 8.797], [6.321, 9.27, 5.537], [4.291, 1.062, 12.393], [9.541, 9.507, 8.378], [1.511, 0.629, 10.774], [3.066, 2.214, 6.237], [1.356, 4.046, 10.269], [0.346, 6.641, 6.079], [4.721, 4.298, 19.493], [8.358, 4.344, 19.386], [10.291, 0.35, 19.896], [3.125, 0.65, 22.031], [3.211, 8.374, 19.807], [8.374, 9.741, 21.552], [4.722, 9.764, 19.471], [6.623, 7.336, 23.566], [6.8, 1.408, 18.262], [8.333, 2.8, 17.718], [10.074, 5.592, 19.895], [1.159, 0.957, 16.071], [10.124, 5.897, 22.042], [3.12, 4.523, 23.516], [8.378, 3.232, 23.139], [1.307, 4.603, 13.803], [4.876, 8.484, 23.137], [7.384, 8.352, 19.03], [1.376, 7.013, 21.75], [4.873, 1.768, 21.746], [4.875, 7.015, 21.748], [3.122, 9.773, 23.499], [6.68, 5.643, 19.864], [6.648, 6.849, 18.06], [6.628, 10.414, 15.235], [8.069, 0.975, 12.656], [2.197, 2.443, 15.417], [6.686, 7.577, 15.971], [10.123, 7.335, 23.565], [3.125, 5.896, 22.042], [4.962, 8.227, 18.019], [1.354, 3.943, 19.503], [9.937, 4.3, 15.727], [9.97, 3.068, 19.758], [6.624, 5.9, 22.04], [1.377, 4.1, 16.067], [10.128, 2.083, 23.559], [2.304, 5.9, 15.596], [8.375, 8.487, 23.137], [6.488, 3.246, 15.162], [8.38, 4.492, 21.56], [1.379, 1.767, 21.74], [1.37, 9.739, 21.552], [6.454, 0.435, 19.942], [6.627, 9.779, 23.509], [5.253, 0.275, 17.634], [4.88, 9.74, 21.553], [10.129, 4.525, 23.517], [1.515, 9.495, 19.407], [3.125, 2.08, 23.566], [6.381, 3.126, 19.244], [8.433, 5.79, 17.889], [4.87, 4.489, 21.56], [4.874, 3.232, 23.141], [8.619, 6.011, 13.737], [6.625, 4.526, 23.51], [5.384, 9.234, 16.187], [1.844, 7.957, 15.679], [10.356, 6.714, 18.098], [3.139, 0.371, 19.9], [8.373, 7.016, 21.748], [10.126, 0.648, 22.033], [6.624, 2.086, 23.562], [1.375, 8.483, 23.137], [6.624, 0.65, 22.034], [3.127, 7.333, 23.568], [10.124, 9.777, 23.508], [8.376, 1.767, 21.746], [9.648, 1.102, 15.814], [4.811, 5.708, 18.029], [1.377, 3.232, 23.138], [1.375, 4.488, 21.557], [8.739, 9.467, 19.609], [3.02, 5.622, 19.923], [9.863, 1.647, 18.51], [10.25, 8.339, 19.295], [10.185, 7.706, 16.347], [7.021, 10.181, 13.402], [6.412, 8.243, 12.882], [9.384, 9.514, 15.647], [7.583, 7.383, 14.147], [9.923, 4.836, 13.869], [3.583, 8.881, 15.564], [8.494, 0.247, 18.169], [9.234, 3.088, 13.639], [0.862, 9.65, 15.102], [3.433, 6.947, 18.6], [3.163, 3.152, 19.213], [0.796, 2.465, 17.606], [1.523, 10.341, 17.656], [1.887, 7.594, 17.75], [8.448, 2.863, 15.577]]}, "structure_after_r2SCAN": {"cell_angstrom": [10.5, 10.5, 29.0], "elements": "O O Si O O O O O O Si Si O Si Si Si O O O Si O O O Si O O O Si Si O O Si O O O Si O Si O O Si O O O O O Si O Si O Si Si O O Si Si Si O O O O O Si O O O O Si Si O O O O Hf Hf O Hf O O Hf O Hf O O Hf Hf O Hf O Hf O O O O O O Hf O O O O O Hf O Hf O O Hf Hf O O Hf O O O O O O O O O Hf O O O O Hf O O Hf Hf Hf O O Hf O Hf Hf O O O O O Hf O Ga O Ga O O Ga O Sc Ga Ga O O O O Ga O O O O Sc", "tags": "10000100011111010100010000011110100100011101110110011100100100010010101011121212111122212122221111112211112121212221212212112212111122222222112211111111111111111111", "positions_angstrom": [[5.133, 4.171, 10.376], [2.27, 1.735, 8.622], [4.449, 5.534, 6.424], [8.019, 7.15, 5.432], [8.524, 3.012, 6.656], [10.086, 5.242, 10.758], [5.318, 6.712, 5.683], [0.569, 9.319, 8.872], [6.514, 10.289, 7.922], [2.864, 0.781, 9.779], [2.376, 7.791, 11.991], [5.935, 8.793, 10.104], [9.51, 1.748, 12.498], [1.543, 0.121, 12.243], [6.81, 8.898, 8.739], [4.797, 2.309, 13.136], [5.598, 1.404, 6.059], [8.34, 9.031, 9.348], [6.651, 0.181, 6.324], [6.735, 7.722, 7.629], [9.37, 0.597, 8.075], [8.467, 8.864, 13.866], [8.494, 4.187, 7.769], [1.124, 5.967, 8.547], [9.398, 8.479, 7.122], [2.342, 7.92, 7.4], [1.857, 1.486, 7.034], [10.304, 3.66, 10.221], [4.102, 1.22, 10.728], [2.294, 7.07, 13.465], [5.367, 3.544, 14.009], [7.057, 4.287, 8.469], [3.644, 5.377, 12.294], [2.818, 5.676, 6.33], [5.484, 4.293, 8.814], [0.333, 0.909, 12.972], [4.62, 2.615, 6.557], [8.17, 0.663, 5.887], [8.886, 5.684, 7.352], [5.464, 8.05, 11.472], [1.355, 9.024, 12.102], [3.868, 8.294, 11.67], [1.88, 10.378, 6.802], [2.96, 0.438, 12.971], [9.795, 2.4, 11.048], [1.096, 5.589, 10.107], [4.791, 5.529, 8.019], [2.865, 5.454, 13.759], [5.546, 10.401, 12.516], [1.972, 9.331, 8.035], [1.638, 6.504, 7.081], [6.026, 4.58, 12.909], [1.241, 4.598, 17.555], [5.125, 5.127, 11.671], [9.27, 1.555, 6.752], [6.573, 7.714, 6.01], [1.838, 6.763, 10.877], [0.367, 1.914, 6.475], [4.869, 4.063, 5.824], [3.986, 4.342, 14.545], [4.868, 2.918, 8.158], [9.285, 6.987, 6.47], [3.149, 9.836, 9.027], [5.711, 6.495, 11.081], [9.59, 3.572, 8.797], [6.321, 9.27, 5.537], [4.383, 0.981, 12.335], [9.541, 9.507, 8.378], [1.584, 0.694, 10.754], [3.066, 2.214, 6.237], [1.44, 3.961, 10.15], [0.346, 6.641, 6.079], [4.743, 3.766, 19.054], [8.346, 3.834, 18.984], [10.281, -0.217, 19.479], [3.12, 0.096, 21.598], [3.259, 7.827, 19.443], [8.369, 9.188, 21.119], [4.719, 9.246, 19.045], [6.618, 6.782, 23.132], [6.78, 0.831, 17.676], [8.399, 2.312, 17.396], [10.023, 5.078, 19.451], [1.202, 0.695, 15.787], [10.119, 5.343, 21.609], [3.115, 3.969, 23.082], [8.373, 2.679, 22.705], [1.423, 4.548, 13.58], [4.871, 7.93, 22.703], [7.252, 7.84, 18.685], [1.371, 6.46, 21.316], [4.868, 1.214, 21.312], [4.87, 6.462, 21.314], [3.117, 9.22, 23.066], [6.658, 5.078, 19.445], [6.597, 6.36, 17.628], [6.789, 10.297, 15.351], [8.169, 0.926, 12.653], [2.282, 2.18, 15.198], [6.708, 7.224, 15.652], [10.118, 6.782, 23.132], [3.12, 5.343, 21.609], [4.904, 7.765, 17.524], [1.376, 3.338, 19.094], [10.131, 4.176, 15.529], [9.939, 2.555, 19.441], [6.619, 5.346, 21.606], [1.639, 3.952, 15.672], [10.123, 1.529, 23.125], [2.415, 5.858, 15.426], [8.37, 7.933, 22.704], [6.532, 3.138, 15.077], [8.374, 3.938, 21.126], [1.374, 1.213, 21.307], [1.365, 9.185, 21.118], [6.496, -0.071, 19.444], [6.622, 9.225, 23.075], [5.08, -0.181, 17.284], [4.875, 9.186, 21.12], [10.124, 3.972, 23.083], [1.518, 8.88, 18.995], [3.12, 1.526, 23.132], [6.312, 2.558, 18.644], [8.374, 5.294, 17.456], [4.865, 3.936, 21.126], [4.869, 2.679, 22.707], [8.761, 5.952, 13.451], [6.62, 3.972, 23.077], [5.361, 8.864, 15.821], [1.774, 7.936, 15.59], [10.315, 6.189, 17.671], [3.092, -0.195, 19.472], [8.368, 6.462, 21.315], [10.121, 0.094, 21.599], [6.619, 1.532, 23.128], [1.37, 7.929, 22.703], [6.619, 0.096, 21.6], [3.122, 6.78, 23.135], [10.119, 9.223, 23.074], [8.371, 1.213, 21.312], [9.704, 0.944, 15.542], [4.786, 5.229, 17.624], [1.372, 2.678, 22.705], [1.37, 3.934, 21.124], [8.682, 8.915, 19.183], [3.031, 5.069, 19.525], [9.83, 1.131, 18.215], [10.171, 7.785, 18.921], [10.134, 7.464, 16.103], [7.122, 10.152, 13.415], [6.256, 8.1, 12.935], [9.31, 9.335, 15.538], [7.614, 7.201, 13.909], [10.037, 4.78, 13.671], [3.556, 8.762, 15.2], [8.535, -0.339, 17.674], [9.328, 3.059, 13.452], [0.724, 9.444, 14.782], [3.395, 6.4, 18.229], [3.202, 2.597, 18.835], [0.887, 1.833, 17.48], [1.612, 9.667, 17.134], [1.786, 7.144, 17.586], [8.567, 2.735, 15.368]]}, "run_times": ["melt and quench of 2 cells with the learned potential PET-MAD, 64 runs (164 atoms): 2,055 to 5,384 s each on 4 vCPUs (AMD EPYC, Intel Xeon).", "r²SCAN relaxation, 128 runs (164 atoms): 103 to 858 s each on 16 vCPUs (AMD EPYC, Intel Xeon).", "HSE06 single point, 4 runs (164 atoms): 388 to 704 s each on 16 vCPUs (AMD EPYC, Intel Xeon)."]}